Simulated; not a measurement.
{"material": "amorphous Pr₀.₆Ge₀.₄O₁.₇ on GaN", "family": "amorphous insulators on GaN and silicon carbide", "design": {"channel": "GaN", "host": "Pr", "guest": "Ge", "share": 0.4, "nitrogen": 0}, "what": "one periodic stack of amorphous Pr₀.₆Ge₀.₄O₁.₇ and GaN(0001), with two interfaces", "formula": "Ga120Pr24Ge16H18N120O77", "method": "Quenched from the melt with the learned potential PET-MAD, and partly relaxed in r²SCAN (our DFT code) with the channel's inner planes held. The barriers use this stack's line-up, HSE06 edges for the channel, and dielectric-dependent PBE0 edges for the vibrating glass. The channel is two mirrored halves, whose backs are capped with hydrogen and face each other across a gap.", "check_against_measurements": {"summary": "Barriers for holes were compared with 18 photoemission values from three groups, mostly of simple oxides on GaN. A change of insulator within one group's values was 0.63 eV off, against 1.03 eV for predicting no change, but among the metal oxides alone it was hardly better than predicting no change. Barriers for electrons failed the same check (1.6 eV off, no better than no change), and oxynitrides, the interface's own dipole and the other properties are unchecked.", "properties": {"barrier for holes": {"bar": "missed, with an error in a change of 0.63 eV, where 0.5 was allowed and predicting no change gives 1.03", "least_change_taken_as_resolved": "0.65 eV"}}, "failed": {"barrier for electrons": "an error in a change of 1.63 eV, against a bar of 0.50 and 1.60 for predicting no change"}}, "known_limit": "Against 12 measured cases on GaN and SiC, ten of this method's conduction edges were within about 0.8 eV, as often high as low. MgO's was about 3 eV too low, and that of an oxide of Al and Ti 1.5 eV too high. So a change in the barrier for electrons between insulators was no better than predicting none. Where our DFT code holds a lanthanide's 4f shell in the core, it uses pslibrary's PAW files with an added f projector. That projector was set by agreement with VASP, so a repeat in VASP isn't wholly independent.", "caveats": ["The learned potential treated Pr as La. DFT has Pr with its 4f shell in the core, so the edges leave out any 4f levels.", "By our own rule, a cell is partly crystallised if its cations' strongest Bragg peak is over half a perfect crystal's. Glassy ones have 0.15 to 0.4 of it, and some lie between.", "The hybrid's gaps of these glasses can miss those of real films by about 2 eV either way. Silica's is 9.9 eV against a measured 8.9 (Afanas'ev and Stesmans, 2000), and MgO's barriers on GaN are 2.3 eV for holes and 0.1 for electrons, against a measured 1.2 and 2.8 (Supardan and colleagues, 2019)."], "quench_ps": 13.8, "partly_crystallised": false, "strongest_bragg_peak_of_the_cations": 0.172, "barriers_ev": {"electrons": 1.508, "holes": 0.837}, "r2scan_gap_at_one_k_point_ev": 2.316, "largest_force_left_ev_angstrom": 0.253, "structure_from_learned_potential": {"lattice_angstrom": [[9.567, 5.524, 0.0], [-9.567, 5.524, 0.0], [0.0, 0.0, 47.335]], "sites_fractional": [["Ga", 0.9966, 0.5015, 0.5922], ["Ga", 0.1628, 0.8303, 0.5899], ["Ga", 0.9937, 0.9979, 0.5907], ["Ga", 0.1672, 0.336, 0.5936], ["Ga", 0.3323, 0.6646, 0.5964], ["Ga", 0.3222, 0.1604, 0.5922], ["Ga", 0.4958, 0.4928, 0.5959], ["Ga", 0.6611, 0.8286, 0.5917], ["Ga", 0.4955, 0.9989, 0.591], ["Ga", 0.6656, 0.3324, 0.5907], ["Ga", 0.8307, 0.6694, 0.5918], ["Ga", 0.8287, 0.1634, 0.5891], ["N", 0.1663, 0.6637, 0.5798], ["N", 0.3302, 0.9992, 0.5785], ["N", 0.1611, 0.1665, 0.5789], ["N", 0.3354, 0.5019, 0.5802], ["N", 0.4949, 0.8308, 0.5794], ["N", 0.4937, 0.3263, 0.5802], ["N", 0.6604, 0.6617, 0.5799], ["N", 0.8277, 0.9952, 0.5779], ["N", 0.6623, 0.1657, 0.5778], ["N", 0.8308, 0.5015, 0.5785], ["N", 0.9963, 0.8319, 0.5778], ["N", 0.9965, 0.334, 0.5794], ["Ga", 0.1677, 0.6658, 0.5381], ["Ga", 0.3334, 0.0006, 0.5373], ["Ga", 0.1662, 0.1673, 0.5377], ["Ga", 0.3344, 0.5011, 0.539], ["Ga", 0.4986, 0.832, 0.5381], ["Ga", 0.4987, 0.333, 0.5383], ["Ga", 0.6651, 0.6653, 0.5382], ["Ga", 0.8325, 0.9987, 0.537], ["Ga", 0.6658, 0.1666, 0.5369], ["Ga", 0.8336, 0.5006, 0.5374], ["Ga", 0.9992, 0.8329, 0.537], ["Ga", 0.0006, 0.3341, 0.5378], ["N", 0.0, 0.5, 0.5244], ["N", 0.1667, 0.8333, 0.5244], ["N", 0.0, 0.0, 0.5244], ["N", 0.1667, 0.3333, 0.5244], ["N", 0.3333, 0.6667, 0.5244], ["N", 0.3333, 0.1667, 0.5244], ["N", 0.5, 0.5, 0.5244], ["N", 0.6667, 0.8333, 0.5244], ["N", 0.5, 0.0, 0.5244], ["N", 0.6667, 0.3333, 0.5244], ["N", 0.8333, 0.6667, 0.5244], ["N", 0.8333, 0.1667, 0.5244], ["Ga", 0.0, 0.5, 0.483], ["Ga", 0.1667, 0.8333, 0.483], ["Ga", 0.0, 0.0, 0.483], ["Ga", 0.1667, 0.3333, 0.483], ["Ga", 0.3333, 0.6667, 0.483], ["Ga", 0.3333, 0.1667, 0.483], ["Ga", 0.5, 0.5, 0.483], ["Ga", 0.6667, 0.8333, 0.483], ["Ga", 0.5, 0.0, 0.483], ["Ga", 0.6667, 0.3333, 0.483], ["Ga", 0.8333, 0.6667, 0.483], ["Ga", 0.8333, 0.1667, 0.483], ["N", 0.1667, 0.6667, 0.4695], ["N", 0.3333, 1.0, 0.4695], ["N", 0.1667, 0.1667, 0.4695], ["N", 0.3333, 0.5, 0.4695], ["N", 0.5, 0.8333, 0.4695], ["N", 0.5, 0.3333, 0.4695], ["N", 0.6667, 0.6667, 0.4695], ["N", 0.8333, 1.0, 0.4695], ["N", 0.6667, 0.1667, 0.4695], ["N", 0.8333, 0.5, 0.4695], ["N", 0.0, 0.8333, 0.4695], ["N", 1.0, 0.3333, 0.4695], ["Ga", 0.1667, 0.6667, 0.4281], ["Ga", 0.3333, 1.0, 0.4281], ["Ga", 0.1667, 0.1667, 0.4281], ["Ga", 0.3333, 0.5, 0.4281], ["Ga", 0.5, 0.8333, 0.4281], ["Ga", 0.5, 0.3333, 0.4281], ["Ga", 0.6667, 0.6667, 0.4281], ["Ga", 0.8333, 1.0, 0.4281], ["Ga", 0.6667, 0.1667, 0.4281], ["Ga", 0.8333, 0.5, 0.4281], ["Ga", 0.0, 0.8333, 0.4281], ["Ga", 1.0, 0.3333, 0.4281], ["N", 0.0, 0.5, 0.4146], ["N", 0.1667, 0.8333, 0.4146], ["N", 0.0, 0.0, 0.4146], ["N", 0.1667, 0.3333, 0.4146], ["N", 0.3333, 0.6667, 0.4146], ["N", 0.3333, 0.1667, 0.4146], ["N", 0.5, 0.5, 0.4146], ["N", 0.6667, 0.8333, 0.4146], ["N", 0.5, 0.0, 0.4146], ["N", 0.6667, 0.3333, 0.4146], ["N", 0.8333, 0.6667, 0.4146], ["N", 0.8333, 0.1667, 0.4146], ["Ga", 0.0, 0.5, 0.3733], ["Ga", 0.1667, 0.8333, 0.3733], ["Ga", 0.0, 0.0, 0.3733], ["Ga", 0.1667, 0.3333, 0.3733], ["Ga", 0.3333, 0.6667, 0.3733], ["Ga", 0.3333, 0.1667, 0.3733], ["Ga", 0.5, 0.5, 0.3733], ["Ga", 0.6667, 0.8333, 0.3733], ["Ga", 0.5, 0.0, 0.3733], ["Ga", 0.6667, 0.3333, 0.3733], ["Ga", 0.8333, 0.6667, 0.3733], ["Ga", 0.8333, 0.1667, 0.3733], ["N", 0.1667, 0.6667, 0.3598], ["N", 0.3333, 1.0, 0.3598], ["N", 0.1667, 0.1667, 0.3598], ["N", 0.3333, 0.5, 0.3598], ["N", 0.5, 0.8333, 0.3598], ["N", 0.5, 0.3333, 0.3598], ["N", 0.6667, 0.6667, 0.3598], ["N", 0.8333, 1.0, 0.3598], ["N", 0.6667, 0.1667, 0.3598], ["N", 0.8333, 0.5, 0.3598], ["N", 0.0, 0.8333, 0.3598], ["N", 1.0, 0.3333, 0.3598], ["H", 0.3333, 1.0, 0.3382], ["H", 0.1667, 0.1667, 0.3382], ["H", 0.3333, 0.5, 0.3382], ["H", 0.5, 0.8333, 0.3382], ["H", 0.6667, 0.6667, 0.3382], ["H", 0.6667, 0.1667, 0.3382], ["H", 0.8333, 0.5, 0.3382], ["H", 0.0, 0.8333, 0.3382], ["H", 1.0, 0.3333, 0.3382], ["Ga", 0.0025, 0.501, 0.0007], ["Ga", 0.1648, 0.8353, 0.0036], ["Ga", 0.0, 0.998, 0.9995], ["Ga", 0.1659, 0.3326, 0.9962], ["Ga", 0.3329, 0.665, 0.003], ["Ga", 0.3417, 0.1644, 0.0009], ["Ga", 0.5035, 0.4983, 0.999], ["Ga", 0.6716, 0.8329, 0.0018], ["Ga", 0.5016, 0.9928, 0.0023], ["Ga", 0.6691, 0.3301, 0.001], ["Ga", 0.8329, 0.6631, 0.9968], ["Ga", 0.8348, 0.1676, 0.001], ["N", 0.1667, 0.6668, 0.015], ["N", 0.3361, 0.9979, 0.015], ["N", 0.1709, 0.1661, 0.0111], ["N", 0.3325, 0.4955, 0.0124], ["N", 0.5028, 0.8282, 0.0147], ["N", 0.5034, 0.333, 0.0138], ["N", 0.6691, 0.6649, 0.0132], ["N", 0.8369, 0.0017, 0.0141], ["N", 0.6678, 0.1635, 0.0145], ["N", 0.8347, 0.4983, 0.0129], ["N", 0.9949, 0.8316, 0.0137], ["N", 0.003, 0.3341, 0.0129], ["Ga", 0.1663, 0.6662, 0.0558], ["Ga", 0.3339, 0.0002, 0.0558], ["Ga", 0.1671, 0.167, 0.0539], ["Ga", 0.3331, 0.4982, 0.0543], ["Ga", 0.5008, 0.8328, 0.0558], ["Ga", 0.5007, 0.3338, 0.055], ["Ga", 0.6674, 0.666, 0.0545], ["Ga", 0.8341, 0.0004, 0.0552], ["Ga", 0.6673, 0.1668, 0.0554], ["Ga", 0.8337, 0.5005, 0.0545], ["Ga", 0.9978, 0.8327, 0.0549], ["Ga", 0.0012, 0.3337, 0.0545], ["N", 0.0, 0.5, 0.0684], ["N", 0.1667, 0.8333, 0.0684], ["N", 0.0, 0.0, 0.0684], ["N", 0.1667, 0.3333, 0.0684], ["N", 0.3333, 0.6667, 0.0684], ["N", 0.3333, 0.1667, 0.0684], ["N", 0.5, 0.5, 0.0684], ["N", 0.6667, 0.8333, 0.0684], ["N", 0.5, 0.0, 0.0684], ["N", 0.6667, 0.3333, 0.0684], ["N", 0.8333, 0.6667, 0.0684], ["N", 0.8333, 0.1667, 0.0684], ["Ga", 0.0, 0.5, 0.1097], ["Ga", 0.1667, 0.8333, 0.1097], ["Ga", 0.0, 0.0, 0.1097], ["Ga", 0.1667, 0.3333, 0.1097], ["Ga", 0.3333, 0.6667, 0.1097], ["Ga", 0.3333, 0.1667, 0.1097], ["Ga", 0.5, 0.5, 0.1097], ["Ga", 0.6667, 0.8333, 0.1097], ["Ga", 0.5, 0.0, 0.1097], ["Ga", 0.6667, 0.3333, 0.1097], ["Ga", 0.8333, 0.6667, 0.1097], ["Ga", 0.8333, 0.1667, 0.1097], ["N", 0.1667, 0.6667, 0.1233], ["N", 0.3333, 1.0, 0.1233], ["N", 0.1667, 0.1667, 0.1233], ["N", 0.3333, 0.5, 0.1233], ["N", 0.5, 0.8333, 0.1233], ["N", 0.5, 0.3333, 0.1233], ["N", 0.6667, 0.6667, 0.1233], ["N", 0.8333, 1.0, 0.1233], ["N", 0.6667, 0.1667, 0.1233], ["N", 0.8333, 0.5, 0.1233], ["N", 0.0, 0.8333, 0.1233], ["N", 1.0, 0.3333, 0.1233], ["Ga", 0.1667, 0.6667, 0.1646], ["Ga", 0.3333, 1.0, 0.1646], ["Ga", 0.1667, 0.1667, 0.1646], ["Ga", 0.3333, 0.5, 0.1646], ["Ga", 0.5, 0.8333, 0.1646], ["Ga", 0.5, 0.3333, 0.1646], ["Ga", 0.6667, 0.6667, 0.1646], ["Ga", 0.8333, 1.0, 0.1646], ["Ga", 0.6667, 0.1667, 0.1646], ["Ga", 0.8333, 0.5, 0.1646], ["Ga", 0.0, 0.8333, 0.1646], ["Ga", 1.0, 0.3333, 0.1646], ["N", 0.0, 0.5, 0.1781], ["N", 0.1667, 0.8333, 0.1781], ["N", 0.0, 0.0, 0.1781], ["N", 0.1667, 0.3333, 0.1781], ["N", 0.3333, 0.6667, 0.1781], ["N", 0.3333, 0.1667, 0.1781], ["N", 0.5, 0.5, 0.1781], ["N", 0.6667, 0.8333, 0.1781], ["N", 0.5, 0.0, 0.1781], ["N", 0.6667, 0.3333, 0.1781], ["N", 0.8333, 0.6667, 0.1781], ["N", 0.8333, 0.1667, 0.1781], ["Ga", 0.0, 0.5, 0.2195], ["Ga", 0.1667, 0.8333, 0.2195], ["Ga", 0.0, 0.0, 0.2195], ["Ga", 0.1667, 0.3333, 0.2195], ["Ga", 0.3333, 0.6667, 0.2195], ["Ga", 0.3333, 0.1667, 0.2195], ["Ga", 0.5, 0.5, 0.2195], ["Ga", 0.6667, 0.8333, 0.2195], ["Ga", 0.5, 0.0, 0.2195], ["Ga", 0.6667, 0.3333, 0.2195], ["Ga", 0.8333, 0.6667, 0.2195], ["Ga", 0.8333, 0.1667, 0.2195], ["N", 0.1667, 0.6667, 0.233], ["N", 0.3333, 1.0, 0.233], ["N", 0.1667, 0.1667, 0.233], ["N", 0.3333, 0.5, 0.233], ["N", 0.5, 0.8333, 0.233], ["N", 0.5, 0.3333, 0.233], ["N", 0.6667, 0.6667, 0.233], ["N", 0.8333, 1.0, 0.233], ["N", 0.6667, 0.1667, 0.233], ["N", 0.8333, 0.5, 0.233], ["N", 0.0, 0.8333, 0.233], ["N", 1.0, 0.3333, 0.233], ["H", 0.3333, 1.0, 0.2545], ["H", 0.1667, 0.1667, 0.2545], ["H", 0.3333, 0.5, 0.2545], ["H", 0.5, 0.8333, 0.2545], ["H", 0.6667, 0.6667, 0.2545], ["H", 0.6667, 0.1667, 0.2545], ["H", 0.8333, 0.5, 0.2545], ["H", 0.0, 0.8333, 0.2545], ["H", 1.0, 0.3333, 0.2545], ["Ge", 0.8226, 0.5134, 0.6438], ["Pr", 0.8372, 0.8827, 0.6771], ["Pr", 0.9861, 0.0686, 0.7621], ["O", 0.0971, 0.4771, 0.7881], ["Ge", 0.2002, 0.6144, 0.8114], ["O", 0.6007, 0.284, 0.7154], ["Pr", 0.25, 0.7792, 0.6688], ["Pr", 0.4935, 0.6666, 0.9355], ["Ge", 0.1786, 0.2656, 0.6958], ["O", 0.4136, 0.7862, 0.7022], ["O", 0.3729, 0.1523, 0.9614], ["O", 0.8269, 0.3341, 0.8122], ["O", 0.16, 0.9881, 0.7519], ["O", 0.5637, 0.365, 0.8167], ["O", 0.8654, 0.8792, 0.8429], ["O", 0.1504, 0.3202, 0.9571], ["Pr", 0.9855, 0.3169, 0.6571], ["O", 0.1869, 0.4281, 0.6891], ["O", 0.6401, 0.6661, 0.8143], ["O", 0.888, 0.5283, 0.9058], ["O", 0.7223, 0.6836, 0.9072], ["O", 0.8072, 0.1386, 0.6279], ["O", 0.0154, 0.2012, 0.8137], ["O", 0.8653, 0.9176, 0.7247], ["Pr", 0.4047, 0.2853, 0.7401], ["O", 0.7587, 0.9232, 0.7835], ["Pr", 0.4071, 0.4481, 0.808], ["O", 0.1444, 0.2759, 0.8898], ["Pr", 0.5847, 0.0442, 0.7138], ["O", 0.6363, 0.6892, 0.6953], ["O", 0.6365, 0.9046, 0.8369], ["O", 0.6573, 0.8419, 0.6314], ["O", 0.8595, 0.2711, 0.8821], ["Pr", 0.4854, 0.2387, 0.6614], ["Pr", 0.0298, 0.7637, 0.7293], ["O", 0.5492, 0.477, 0.7633], ["Ge", 0.5186, 0.135, 0.9491], ["O", 0.6872, 0.8535, 0.962], ["Pr", 0.6555, 0.7227, 0.745], ["O", 0.5359, 0.1444, 0.9129], ["O", 0.3239, 0.6855, 0.9634], ["Ge", 0.5049, 0.2539, 0.8472], ["O", 0.4156, 0.0703, 0.7786], ["Ge", 0.2517, 0.0509, 0.7839], ["O", 0.0336, 0.1397, 0.6784], ["O", 0.1197, 0.8351, 0.8624], ["O", 0.8226, 0.0299, 0.912], ["Ge", 0.6539, 0.9941, 0.6417], ["O", 0.6602, 0.2977, 0.9619], ["O", 0.2744, 0.2213, 0.784], ["Ge", 0.7429, 0.8529, 0.8167], ["Ge", 0.2942, 0.4394, 0.8855], ["Ge", 0.0787, 0.7998, 0.8272], ["O", 0.4952, 0.4646, 0.6341], ["Ge", 0.8311, 0.0056, 0.9476], ["O", 0.5164, 0.875, 0.7537], ["Pr", 0.0885, 0.0801, 0.8577], ["O", 0.9757, 0.512, 0.6325], ["O", 0.1639, 0.3532, 0.6311], ["O", 0.9822, 0.9969, 0.9592], ["O", 0.5115, 0.5011, 0.9606], ["O", 0.036, 0.5248, 0.9611], ["Ge", 0.7814, 0.3992, 0.7098], ["O", 0.6954, 0.0038, 0.6772], ["Pr", 0.4337, 0.5733, 0.667], ["Pr", 0.7608, 0.5054, 0.786], ["O", 0.5151, 0.0971, 0.8442], ["O", 0.3764, 0.5225, 0.8541], ["Pr", 0.6233, 0.692, 0.8677], ["O", 0.6289, 0.3722, 0.8718], ["Pr", 0.6624, 0.4573, 0.9245], ["O", 0.1587, 0.8427, 0.6285], ["O", 0.3753, 0.672, 0.8055], ["O", 0.08, 0.6225, 0.6978], ["Pr", 0.2808, 0.7404, 0.877], ["O", 0.8427, 0.1605, 0.9615], ["O", 0.8304, 0.6464, 0.9588], ["O", 0.8489, 0.7106, 0.7607], ["O", 0.339, 0.6778, 0.6353], ["O", 0.1505, 0.8245, 0.9649], ["O", 0.1651, 0.2554, 0.7327], ["O", 0.1755, 0.7396, 0.9168], ["O", 0.2203, 0.7882, 0.8103], ["Pr", 0.8693, 0.4592, 0.8594], ["O", 0.9271, 0.6458, 0.8205], ["Pr", 0.0844, 0.4567, 0.7336], ["O", 0.8259, 0.6617, 0.6314], ["Ge", 0.1765, 0.6919, 0.9516], ["O", 0.0874, 0.9023, 0.6785], ["O", 0.4295, 0.4481, 0.9065], ["Pr", 0.2225, 0.1914, 0.9316], ["O", 0.3329, 0.2245, 0.8499], ["O", 0.4201, 0.0363, 0.6859], ["O", 0.869, 0.4947, 0.7396], ["O", 0.099, 0.0108, 0.903], ["O", 0.5114, 0.0111, 0.6308], ["Ge", 0.3659, 0.7325, 0.7378], ["Pr", 0.9704, 0.7817, 0.9217], ["O", 0.9852, 0.9737, 0.6296], ["Pr", 0.66, 0.0628, 0.8824], ["O", 0.5072, 0.9865, 0.9634], ["Ge", 0.1292, 0.9715, 0.6443], ["O", 0.2846, 0.1256, 0.6324], ["O", 0.1191, 0.9628, 0.8104], ["O", 0.9195, 0.2461, 0.7622], ["O", 0.3545, 0.309, 0.69], ["O", 0.7735, 0.4943, 0.6797], ["O", 0.2072, 0.7151, 0.7492], ["O", 0.1278, 0.5624, 0.8451], ["O", 0.3597, 0.5733, 0.7419], ["Ge", 0.9514, 0.2999, 0.7981], ["O", 0.5099, 0.7968, 0.8918], ["Pr", 0.4947, 0.934, 0.8024], ["Pr", 0.9889, 0.3506, 0.9233], ["O", 0.849, 0.2918, 0.7013], ["O", 0.6907, 0.3484, 0.6304], ["O", 0.2369, 0.5415, 0.9041]]}, "structure_after_r2scan": {"lattice_angstrom": [[9.567, 5.524, 0.0], [-9.567, 5.524, 0.0], [0.0, 0.0, 47.335]], "sites_fractional": [["Ga", 0.9975, 0.5027, 0.5923], ["Ga", 0.1647, 0.8324, 0.5901], ["Ga", 0.9958, 0.0004, 0.5911], ["Ga", 0.1688, 0.3378, 0.5941], ["Ga", 0.3337, 0.666, 0.597], ["Ga", 0.3254, 0.1633, 0.5925], ["Ga", 0.4977, 0.4961, 0.5967], ["Ga", 0.6629, 0.8315, 0.5929], ["Ga", 0.4973, 0.0003, 0.5917], ["Ga", 0.6663, 0.3338, 0.5912], ["Ga", 0.8326, 0.672, 0.5919], ["Ga", 0.831, 0.1662, 0.5899], ["N", 0.1676, 0.6654, 0.5801], ["N", 0.3325, 0.0013, 0.5786], ["N", 0.1634, 0.1681, 0.5791], ["N", 0.337, 0.5038, 0.5804], ["N", 0.4968, 0.8325, 0.5798], ["N", 0.4955, 0.3294, 0.5803], ["N", 0.6623, 0.6652, 0.5802], ["N", 0.8293, 0.9976, 0.5784], ["N", 0.6641, 0.1673, 0.5782], ["N", 0.8317, 0.5031, 0.5786], ["N", 0.9985, 0.8346, 0.5779], ["N", 0.9978, 0.3357, 0.5794], ["Ga", 0.168, 0.6659, 0.5384], ["Ga", 0.3339, 0.0009, 0.5375], ["Ga", 0.1665, 0.1676, 0.538], ["Ga", 0.3347, 0.5014, 0.5393], ["Ga", 0.4988, 0.8322, 0.5385], ["Ga", 0.4989, 0.3334, 0.5385], ["Ga", 0.6651, 0.6659, 0.5386], ["Ga", 0.8325, 0.9989, 0.5374], ["Ga", 0.666, 0.1667, 0.5373], ["Ga", 0.8335, 0.5007, 0.5376], ["Ga", 0.9994, 0.8332, 0.5372], ["Ga", 0.0007, 0.3342, 0.5381], ["N", 0.0, 0.5, 0.5244], ["N", 0.1667, 0.8333, 0.5244], ["N", 0.0, 0.0, 0.5244], ["N", 0.1667, 0.3333, 0.5244], ["N", 0.3333, 0.6667, 0.5244], ["N", 0.3333, 0.1667, 0.5244], ["N", 0.5, 0.5, 0.5244], ["N", 0.6667, 0.8333, 0.5244], ["N", 0.5, 0.0, 0.5244], ["N", 0.6667, 0.3333, 0.5244], ["N", 0.8333, 0.6667, 0.5244], ["N", 0.8333, 0.1667, 0.5244], ["Ga", 0.0, 0.5, 0.483], ["Ga", 0.1667, 0.8333, 0.483], ["Ga", 0.0, 0.0, 0.483], ["Ga", 0.1667, 0.3333, 0.483], ["Ga", 0.3333, 0.6667, 0.483], ["Ga", 0.3333, 0.1667, 0.483], ["Ga", 0.5, 0.5, 0.483], ["Ga", 0.6667, 0.8333, 0.483], ["Ga", 0.5, 0.0, 0.483], ["Ga", 0.6667, 0.3333, 0.483], ["Ga", 0.8333, 0.6667, 0.483], ["Ga", 0.8333, 0.1667, 0.483], ["N", 0.1667, 0.6667, 0.4695], ["N", 0.3333, 1.0, 0.4695], ["N", 0.1667, 0.1667, 0.4695], ["N", 0.3333, 0.5, 0.4695], ["N", 0.5, 0.8333, 0.4695], ["N", 0.5, 0.3333, 0.4695], ["N", 0.6667, 0.6667, 0.4695], ["N", 0.8333, 1.0, 0.4695], ["N", 0.6667, 0.1667, 0.4695], ["N", 0.8333, 0.5, 0.4695], ["N", 0.0, 0.8333, 0.4695], ["N", 1.0, 0.3333, 0.4695], ["Ga", 0.1667, 0.6667, 0.4281], ["Ga", 0.3333, 1.0, 0.4281], ["Ga", 0.1667, 0.1667, 0.4281], ["Ga", 0.3333, 0.5, 0.4281], ["Ga", 0.5, 0.8333, 0.4281], ["Ga", 0.5, 0.3333, 0.4281], ["Ga", 0.6667, 0.6667, 0.4281], ["Ga", 0.8333, 1.0, 0.4281], ["Ga", 0.6667, 0.1667, 0.4281], ["Ga", 0.8333, 0.5, 0.4281], ["Ga", 0.0, 0.8333, 0.4281], ["Ga", 1.0, 0.3333, 0.4281], ["N", 0.0, 0.5, 0.4146], ["N", 0.1667, 0.8333, 0.4146], ["N", 0.0, 0.0, 0.4146], ["N", 0.1667, 0.3333, 0.4146], ["N", 0.3333, 0.6667, 0.4146], ["N", 0.3333, 0.1667, 0.4146], ["N", 0.5, 0.5, 0.4146], ["N", 0.6667, 0.8333, 0.4146], ["N", 0.5, 0.0, 0.4146], ["N", 0.6667, 0.3333, 0.4146], ["N", 0.8333, 0.6667, 0.4146], ["N", 0.8333, 0.1667, 0.4146], ["Ga", 0.0, 0.5, 0.3733], ["Ga", 0.1667, 0.8333, 0.3733], ["Ga", 0.0, 0.0, 0.3733], ["Ga", 0.1667, 0.3333, 0.3733], ["Ga", 0.3333, 0.6667, 0.3733], ["Ga", 0.3333, 0.1667, 0.3733], ["Ga", 0.5, 0.5, 0.3733], ["Ga", 0.6667, 0.8333, 0.3733], ["Ga", 0.5, 0.0, 0.3733], ["Ga", 0.6667, 0.3333, 0.3733], ["Ga", 0.8333, 0.6667, 0.3733], ["Ga", 0.8333, 0.1667, 0.3733], ["N", 0.1667, 0.6667, 0.3598], ["N", 0.3333, 1.0, 0.3598], ["N", 0.1667, 0.1667, 0.3598], ["N", 0.3333, 0.5, 0.3598], ["N", 0.5, 0.8333, 0.3598], ["N", 0.5, 0.3333, 0.3598], ["N", 0.6667, 0.6667, 0.3598], ["N", 0.8333, 1.0, 0.3598], ["N", 0.6667, 0.1667, 0.3598], ["N", 0.8333, 0.5, 0.3598], ["N", 0.0, 0.8333, 0.3598], ["N", 1.0, 0.3333, 0.3598], ["H", 0.3333, 1.0, 0.3382], ["H", 0.1667, 0.1667, 0.3382], ["H", 0.3333, 0.5, 0.3382], ["H", 0.5, 0.8333, 0.3382], ["H", 0.6667, 0.6667, 0.3382], ["H", 0.6667, 0.1667, 0.3382], ["H", 0.8333, 0.5, 0.3382], ["H", 0.0, 0.8333, 0.3382], ["H", 1.0, 0.3333, 0.3382], ["Ga", 0.0019, 0.4988, 0.0003], ["Ga", 0.1652, 0.8354, 0.0028], ["Ga", 0.9978, 0.9969, 0.9986], ["Ga", 0.1685, 0.33, 0.9964], ["Ga", 0.3324, 0.6653, 0.0025], ["Ga", 0.3397, 0.1639, 0.0016], ["Ga", 0.5043, 0.4999, 0.9991], ["Ga", 0.6712, 0.8341, 0.0016], ["Ga", 0.5019, 0.9935, 0.0027], ["Ga", 0.668, 0.3304, 1.0], ["Ga", 0.8327, 0.662, 0.9966], ["Ga", 0.8356, 0.1679, 0.9998], ["N", 0.1655, 0.6662, 0.0146], ["N", 0.3355, 0.9969, 0.0151], ["N", 0.1687, 0.1632, 0.0117], ["N", 0.3327, 0.4963, 0.0125], ["N", 0.502, 0.8281, 0.0148], ["N", 0.5032, 0.3333, 0.0138], ["N", 0.671, 0.667, 0.0133], ["N", 0.8369, 0.0026, 0.0138], ["N", 0.6694, 0.1652, 0.0141], ["N", 0.8345, 0.4968, 0.0127], ["N", 0.9955, 0.8316, 0.0132], ["N", 0.0043, 0.3331, 0.0126], ["Ga", 0.1661, 0.6663, 0.0555], ["Ga", 0.3336, 0.9998, 0.0558], ["Ga", 0.1664, 0.1663, 0.0539], ["Ga", 0.333, 0.4983, 0.0541], ["Ga", 0.5006, 0.8326, 0.0557], ["Ga", 0.501, 0.334, 0.0548], ["Ga", 0.6677, 0.6664, 0.0543], ["Ga", 0.8342, 0.0008, 0.0549], ["Ga", 0.6679, 0.1674, 0.055], ["Ga", 0.8335, 0.5001, 0.0542], ["Ga", 0.9978, 0.8328, 0.0544], ["Ga", 0.0011, 0.3334, 0.0542], ["N", 0.0, 0.5, 0.0684], ["N", 0.1667, 0.8333, 0.0684], ["N", 0.0, 0.0, 0.0684], ["N", 0.1667, 0.3333, 0.0684], ["N", 0.3333, 0.6667, 0.0684], ["N", 0.3333, 0.1667, 0.0684], ["N", 0.5, 0.5, 0.0684], ["N", 0.6667, 0.8333, 0.0684], ["N", 0.5, 0.0, 0.0684], ["N", 0.6667, 0.3333, 0.0684], ["N", 0.8333, 0.6667, 0.0684], ["N", 0.8333, 0.1667, 0.0684], ["Ga", 0.0, 0.5, 0.1097], ["Ga", 0.1667, 0.8333, 0.1097], ["Ga", 0.0, 0.0, 0.1097], ["Ga", 0.1667, 0.3333, 0.1097], ["Ga", 0.3333, 0.6667, 0.1097], ["Ga", 0.3333, 0.1667, 0.1097], ["Ga", 0.5, 0.5, 0.1097], ["Ga", 0.6667, 0.8333, 0.1097], ["Ga", 0.5, 0.0, 0.1097], ["Ga", 0.6667, 0.3333, 0.1097], ["Ga", 0.8333, 0.6667, 0.1097], ["Ga", 0.8333, 0.1667, 0.1097], ["N", 0.1667, 0.6667, 0.1233], ["N", 0.3333, 1.0, 0.1233], ["N", 0.1667, 0.1667, 0.1233], ["N", 0.3333, 0.5, 0.1233], ["N", 0.5, 0.8333, 0.1233], ["N", 0.5, 0.3333, 0.1233], ["N", 0.6667, 0.6667, 0.1233], ["N", 0.8333, 1.0, 0.1233], ["N", 0.6667, 0.1667, 0.1233], ["N", 0.8333, 0.5, 0.1233], ["N", 0.0, 0.8333, 0.1233], ["N", 1.0, 0.3333, 0.1233], ["Ga", 0.1667, 0.6667, 0.1646], ["Ga", 0.3333, 1.0, 0.1646], ["Ga", 0.1667, 0.1667, 0.1646], ["Ga", 0.3333, 0.5, 0.1646], ["Ga", 0.5, 0.8333, 0.1646], ["Ga", 0.5, 0.3333, 0.1646], ["Ga", 0.6667, 0.6667, 0.1646], ["Ga", 0.8333, 1.0, 0.1646], ["Ga", 0.6667, 0.1667, 0.1646], ["Ga", 0.8333, 0.5, 0.1646], ["Ga", 0.0, 0.8333, 0.1646], ["Ga", 1.0, 0.3333, 0.1646], ["N", 0.0, 0.5, 0.1781], ["N", 0.1667, 0.8333, 0.1781], ["N", 0.0, 0.0, 0.1781], ["N", 0.1667, 0.3333, 0.1781], ["N", 0.3333, 0.6667, 0.1781], ["N", 0.3333, 0.1667, 0.1781], ["N", 0.5, 0.5, 0.1781], ["N", 0.6667, 0.8333, 0.1781], ["N", 0.5, 0.0, 0.1781], ["N", 0.6667, 0.3333, 0.1781], ["N", 0.8333, 0.6667, 0.1781], ["N", 0.8333, 0.1667, 0.1781], ["Ga", 0.0, 0.5, 0.2195], ["Ga", 0.1667, 0.8333, 0.2195], ["Ga", 0.0, 0.0, 0.2195], ["Ga", 0.1667, 0.3333, 0.2195], ["Ga", 0.3333, 0.6667, 0.2195], ["Ga", 0.3333, 0.1667, 0.2195], ["Ga", 0.5, 0.5, 0.2195], ["Ga", 0.6667, 0.8333, 0.2195], ["Ga", 0.5, 0.0, 0.2195], ["Ga", 0.6667, 0.3333, 0.2195], ["Ga", 0.8333, 0.6667, 0.2195], ["Ga", 0.8333, 0.1667, 0.2195], ["N", 0.1667, 0.6667, 0.233], ["N", 0.3333, 1.0, 0.233], ["N", 0.1667, 0.1667, 0.233], ["N", 0.3333, 0.5, 0.233], ["N", 0.5, 0.8333, 0.233], ["N", 0.5, 0.3333, 0.233], ["N", 0.6667, 0.6667, 0.233], ["N", 0.8333, 1.0, 0.233], ["N", 0.6667, 0.1667, 0.233], ["N", 0.8333, 0.5, 0.233], ["N", 0.0, 0.8333, 0.233], ["N", 1.0, 0.3333, 0.233], ["H", 0.3333, 1.0, 0.2545], ["H", 0.1667, 0.1667, 0.2545], ["H", 0.3333, 0.5, 0.2545], ["H", 0.5, 0.8333, 0.2545], ["H", 0.6667, 0.6667, 0.2545], ["H", 0.6667, 0.1667, 0.2545], ["H", 0.8333, 0.5, 0.2545], ["H", 0.0, 0.8333, 0.2545], ["H", 1.0, 0.3333, 0.2545], ["Ge", 0.8234, 0.5177, 0.6437], ["Pr", 0.851, 0.901, 0.6767], ["Pr", 0.0198, 0.0827, 0.7615], ["O", 0.1252, 0.4846, 0.7878], ["Ge", 0.2316, 0.6153, 0.8121], ["O", 0.6007, 0.2972, 0.7154], ["Pr", 0.2593, 0.7899, 0.6684], ["Pr", 0.498, 0.6698, 0.9348], ["Ge", 0.1871, 0.2834, 0.6957], ["O", 0.4251, 0.7872, 0.6997], ["O", 0.366, 0.1466, 0.9628], ["O", 0.8628, 0.3487, 0.813], ["O", 0.1998, 0.017, 0.7485], ["O", 0.6325, 0.3999, 0.8213], ["O", 0.908, 0.9119, 0.8423], ["O", 0.1633, 0.3104, 0.9576], ["Pr", 0.9892, 0.3262, 0.6578], ["O", 0.1893, 0.4436, 0.6894], ["O", 0.6789, 0.695, 0.8195], ["O", 0.8708, 0.5848, 0.8973], ["O", 0.7012, 0.6974, 0.9123], ["O", 0.8127, 0.1473, 0.629], ["O", 0.0458, 0.2062, 0.812], ["O", 0.9071, 0.924, 0.7239], ["Pr", 0.4318, 0.3615, 0.7389], ["O", 0.7886, 0.9375, 0.7823], ["Pr", 0.4673, 0.4751, 0.8124], ["O", 0.1693, 0.2882, 0.8865], ["Pr", 0.5764, 0.0504, 0.7148], ["O", 0.6568, 0.7052, 0.6957], ["O", 0.681, 0.9428, 0.8355], ["O", 0.6638, 0.8507, 0.6327], ["O", 0.8829, 0.3016, 0.887], ["Pr", 0.4893, 0.2534, 0.6627], ["Pr", 0.0526, 0.7939, 0.7275], ["O", 0.5995, 0.5198, 0.7677], ["Ge", 0.512, 0.1337, 0.9493], ["O", 0.68, 0.8595, 0.9622], ["Pr", 0.6951, 0.7474, 0.7453], ["O", 0.507, 0.1272, 0.9134], ["O", 0.3241, 0.6874, 0.9631], ["Ge", 0.5352, 0.256, 0.8447], ["O", 0.4541, 0.0688, 0.7746], ["Ge", 0.3035, 0.0771, 0.779], ["O", 0.0405, 0.1541, 0.6795], ["O", 0.1741, 0.8774, 0.8584], ["O", 0.8149, 0.023, 0.9102], ["Ge", 0.6593, 0.0028, 0.6432], ["O", 0.6531, 0.3003, 0.9607], ["O", 0.3369, 0.2508, 0.7819], ["Ge", 0.7825, 0.8799, 0.8166], ["Ge", 0.328, 0.4478, 0.8857], ["Ge", 0.1274, 0.824, 0.8239], ["O", 0.5022, 0.476, 0.6347], ["Ge", 0.8259, 0.0047, 0.9461], ["O", 0.5425, 0.8699, 0.7511], ["Pr", 0.1301, 0.0926, 0.8549], ["O", 0.9733, 0.5098, 0.6324], ["O", 0.165, 0.3552, 0.6312], ["O", 0.9725, 0.9878, 0.9584], ["O", 0.5164, 0.5088, 0.9613], ["O", 0.0373, 0.5163, 0.9606], ["Ge", 0.7835, 0.408, 0.7098], ["O", 0.702, 0.0167, 0.6788], ["Pr", 0.4476, 0.5908, 0.6684], ["Pr", 0.8061, 0.5313, 0.7858], ["O", 0.5257, 0.0919, 0.8395], ["O", 0.4389, 0.5534, 0.859], ["Pr", 0.6658, 0.7654, 0.87], ["O", 0.6484, 0.3215, 0.874], ["Pr", 0.6676, 0.4705, 0.9239], ["O", 0.1644, 0.849, 0.6286], ["O", 0.406, 0.6668, 0.8059], ["O", 0.0844, 0.6386, 0.6972], ["Pr", 0.2921, 0.7548, 0.8779], ["O", 0.8523, 0.1659, 0.9603], ["O", 0.8333, 0.6394, 0.9589], ["O", 0.8954, 0.7426, 0.7633], ["O", 0.343, 0.6823, 0.6358], ["O", 0.151, 0.8224, 0.9638], ["O", 0.1793, 0.277, 0.7328], ["O", 0.1522, 0.7103, 0.9156], ["O", 0.2623, 0.7932, 0.81], ["Pr", 0.8849, 0.4725, 0.8579], ["O", 0.9737, 0.6675, 0.8204], ["Pr", 0.0842, 0.4664, 0.733], ["O", 0.8336, 0.669, 0.6313], ["Ge", 0.1736, 0.687, 0.9509], ["O", 0.0951, 0.9139, 0.6784], ["O", 0.4317, 0.4142, 0.9092], ["Pr", 0.2435, 0.1949, 0.929], ["O", 0.3756, 0.2553, 0.8455], ["O", 0.4182, 0.0393, 0.685], ["O", 0.8772, 0.5059, 0.739], ["O", 0.1085, 0.0142, 0.9012], ["O", 0.5159, 0.0151, 0.6313], ["Ge", 0.3927, 0.7259, 0.735], ["Pr", 0.9713, 0.7917, 0.9224], ["O", 0.993, 0.9822, 0.6301], ["Pr", 0.6654, 0.1007, 0.8822], ["O", 0.5093, 0.9905, 0.9642], ["Ge", 0.1381, 0.9797, 0.6443], ["O", 0.2941, 0.1336, 0.6328], ["O", 0.1699, 0.985, 0.806], ["O", 0.9405, 0.2536, 0.7621], ["O", 0.3648, 0.3359, 0.6887], ["O", 0.7719, 0.4974, 0.6793], ["O", 0.2355, 0.7068, 0.7475], ["O", 0.1604, 0.5695, 0.8461], ["O", 0.4047, 0.5737, 0.7371], ["Ge", 0.98, 0.3075, 0.7978], ["O", 0.5201, 0.8364, 0.8905], ["Pr", 0.5202, 0.9301, 0.8004], ["Pr", 0.0279, 0.3552, 0.9237], ["O", 0.8548, 0.3032, 0.702], ["O", 0.6876, 0.3527, 0.6308], ["O", 0.2747, 0.5513, 0.9057]]}, "definitions": "The barrier for holes is the channel's valence edge less the insulator's, and that for electrons is the insulator's conduction edge less the channel's. By our own rule, the glass's valence edge passes over one filled level for every 20 anions, which in oxides usually puts it 0.2 to 0.7 eV under the highest, and with nitrogen can put it further. Its conduction edge passes over up to as many empty levels that are spread over fewer than ten atoms.", "run_times": ["r²SCAN and HSE06 on the channel's crystal in our DFT code (4 atoms): 11 s on 16 vCPUs (Intel Xeon).", "melt, quench and vibrations of the glass with PET-MAD, 6 runs (100 atoms): 1,585 to 2,849 s each on 4 vCPUs (AMD EPYC).", "r²SCAN relaxation of the glass in our DFT code, 6 runs (100 atoms): 306 to 564 s each on 16 vCPUs (Intel Xeon).", "levels of the glass in our DFT code, once with HSE06 and twice with dielectric-dependent PBE0, 6 runs (100 atoms): 336 to 656 s each on 16 vCPUs (Intel Xeon).", "melt and quench of the insulator on the channel with PET-MAD, 10 runs (285 atoms): 837 to 1,664 s each on 16 vCPUs (AMD EPYC, Intel Xeon).", "r²SCAN relaxation of the stack in our DFT code, 10 runs (375 atoms): 678 to 1,646 s each on 16 vCPUs (Intel Xeon)."]}